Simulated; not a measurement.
{"formula": "KCa(CO3)2", "space_group": "C2/c", "property": "plasma frequency and Fermi velocity", "method": {"name": "r²SCAN", "program": "The DFT code and BoltzTraP2 26.3.1", "known_error": "In our tests on 28 metals, its plasma frequencies missed the measured ones by 13% in the median and were mostly too high, most of all in the magnets Fe and FeSn, at 1.7 and 2.6 times the measured."}, "notes": ["BoltzTraP2 interpolated the bands from 608 irreducible k-points. The sums over the Fermi surface are at 300 K, without spin–orbit coupling. The plasma frequency is Drude's, unscreened. All electrons are taken to have one mean free path λ, which isn't calculated. Correlations that make electrons heavier are left out.", "These are the figures of the magnetic order that is given, and can change much with that order.", "The remaining notes are on the crystal's structure and ground state.", "r²SCAN can give a metal moments that are too large, or that the real one lacks, and can choose the wrong order."], "caution": "The crystal's structure or ground state is in some doubt; see the notes after the results.", "structure": {"cell": {"a": 8.456, "b": 9.924, "c": 6.955, "beta": 110.5}, "sites": [["K", "4e", 0, 0.1326, 0.25], ["Ca", "4e", 0, 0.5991, 0.25], ["C", "8f", 0.2347, 0.377, 0.2571], ["O", "8f", 0.0925, 0.3807, 0.1074], ["O", "8f", 0.178, 0.2303, 0.7057], ["O", "8f", 0.2189, 0.0192, 0.6297]], "relaxed_in": "r²SCAN", "starting_structure": "a calculated one from the Alexandria database"}, "values": {"plasma_frequency_eV": 0.82, "rms_fermi_velocity_1e5_m_per_s": 1.0, "resistivity_times_mean_free_path_1e-16_ohm_m2": 79.7, "lowest_plasma_frequency_eV": 0.4, "highest_plasma_frequency_eV": 1.07, "resistivity_times_mean_free_path_along_best_axis_1e-16_ohm_m2": 49.4, "resistivity_times_mean_free_path_along_worst_axis_1e-16_ohm_m2": 253, "spin_polarisation_of_current_percent": -100}, "ground_state": {"method": "r²SCAN", "program": "dft", "energy_above_hull_meV_per_atom": 61, "magnetic_order": "ferromagnetic", "kind_of_order_is_decided_in_this_method": false}, "notes_on_the_results": {"notes": ["The plasma frequency is 1.07 eV along b, 0.85 at 3° from [101] and 0.40 at 15° from [10−1], with a root mean square of 0.82.", "The resistivity times λ is 49.4 × 10⁻¹⁶ Ω m² along b, 74.2 at 4° from [101] and 253 at 16° from [10−1], with a harmonic mean of 79.7.", "The mean plasma frequency is 0.00 eV for the majority spin and 0.82 eV for the minority spin, which add in squares. In these sums the two spins have 0.00 and 0.36 states per eV and atom. With one relaxation time, the current's spin polarisation is 100%, in favour of the minority spin.", "The remaining notes are on the crystal's structure and ground state.", "The magnetic order is undecided, since a rougher run with opposed spins, which are slight within the atomic spheres, ended near or below parallel spins and wasn't followed up.", "The crystal's carriers and moments are those of holes in its anions' p bands. A functional without exact exchange spreads such holes too far, and so can a hybrid on the same symmetric structure. A real crystal would probably trap them, on single anions or in bonds between two, and not be a magnetic metal."]}, "run_times": {"this_property": ["r²SCAN single point with band energies, 5 runs (20 atoms, 360 k-points, spin-polarised): from 18 s (bands at 88 k-points) to 90 s (bands at 608 k-points) on 16 vCPUs, summing to 3.5 min.", "BoltzTraP2, band interpolation and Boltzmann transport, 3 runs (20 atoms, 5 bands): from 4 s (88 irreducible k-points) to 5 s (608 irreducible k-points) on 4 vCPUs (AMD EPYC), summing to 14 s.", "Together these used 56 vCPU-minutes."]}}